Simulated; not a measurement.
{"formula": "SrNi2(PO4)2·2H2O", "space_group": "C2/m", "property": "effective masses", "method": {"name": "r²SCAN+U without spin–orbit coupling or phonons, as the bare bands' conductivity masses, averaged over each edge's carriers at 300 K", "program": "The DFT code and BoltzTraP2 26.3.1"}, "notes": ["A carrier's mass is the harmonic mean over directions.", "The distance to the next band is the least at one k-point, among the states within 0.1 eV of the edge.", "The moments are held in their order, which a real crystal may have lost at 300 K. Another order, even of nearly the same energy, can halve or double a heavy mass.", "Values are capped at 50 mₑ. A heavier mass is only rough, and the interpolation's noise can make it far too light.", "These masses can depend strongly on the U, and with the same U two codes differed by a quarter in one of our tests. Real carriers in such a crystal may hop as small polarons, which are left out.", "The remaining notes are on the crystal's structure and ground state.", "In our tests on oxides of divalent Mn or Ni, the gap in r²SCAN with a U was mostly too narrow, by up to 1.8 eV.", "r²SCAN+U can choose the wrong magnetic order, or give one to a crystal that really has none."], "caution": "Some of these results are doubtful; see the notes after them.", "structure": {"cell": {"a": 8.923, "b": 6.009, "c": 7.401, "beta": 114.22}, "sites": [["Sr", "2a", 0, 0, 0], ["Ni", "4f", 0.25, 0.25, 0.5], ["H", "4i", 0.0753, 0, 0.6351], ["H", "4i", 0.2544, 0, 0.7907], ["P", "4i", 0.4127, 0, 0.2227], ["O", "4i", 0.1852, 0, 0.6393], ["O", "4i", 0.2969, 0, 0.0036], ["O", "4i", 0.2978, 0, 0.3367], ["O", "8j", 0.0203, 0.2879, 0.2747]], "relaxed_in": "r²SCAN+U (U = 2.4 eV on Ni)", "starting_structure": "a measured one from the Crystallography Open Database"}, "values": {"electron_mass_mₑ": 28, "electron_masses_by_direction_mₑ": {"along b": 14, "at 10° from [101]": 37, "at 2° from [10−1]": "over 50"}, "electron_density_of_states_mass_mₑ": 18, "effective_density_of_conduction_states_at_300_K_per_cm3": 2e+21, "distance_to_the_next_conduction_band_of_its_spin_eV": 0.0, "hole_mass_mₑ": 4.5, "hole_masses_by_direction_mₑ": {"along b": 3.1, "at 14° from [10−1]": 4.5, "at 2° from [101]": 8.7}, "hole_density_of_states_mass_mₑ": 4.0, "effective_density_of_valence_states_at_300_K_per_cm3": 2e+20, "distance_to_the_next_valence_band_of_its_spin_eV": 0.23}, "ground_state": {"method": "r²SCAN+U", "program": "dft", "energy_above_hull_meV_per_atom": 0, "magnetic_order": "antiferromagnetic"}, "notes_on_the_results": {"notes": ["Electrons: 13.8 mₑ along b, 36.8 at 10° from [101] and 120 at 2° from [10−1], with a harmonic mean of 27.7. Their density-of-states mass, with all bands and valleys, is 18.4 mₑ. At the edge's own wavevector, the next band of its spin lies 0.11 eV higher. Among the states within 0.1 eV of the edge, that vertical distance falls to zero.", "The magnetic cell is twice as large as the crystal's primitive cell. That folds the bands, so the next band can be the same one, brought from another wavevector."], "on_the_method": {"known_error": "We have no test on magnets or on bands as narrow as its electrons' and holes', whose masses depend strongly on the functional and the U, and whose real carriers often hop as small polarons."}}, "run_times": {"this_property": ["r²SCAN+U single point with band energies, 5 runs (38 atoms, 120 k-points, spin-polarised): from 33 s (bands at 42 k-points) to 79 s (bands at 320 k-points) on 16 vCPUs (AMD EPYC), summing to 4.8 min.", "BoltzTraP2, band interpolation and Boltzmann transport (38 atoms, 14 bands, 315 irreducible k-points): 7 s on 4 vCPUs (AMD EPYC).", "Together these used 78 vCPU-minutes."]}}